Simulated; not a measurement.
{"defect": "a vacancy of O", "place": "6.9 Å from the electrode's outer plane at interface 2, in the monoclinic HfO₂", "stack": "monoclinic HfO₂(010) between TiN(001) electrodes", "series": ["A vacancy of O (4-fold in the interior), in a stack of monoclinic HfO₂(010) between TiN(001) electrodes, by its depth"], "model": "The clean cell has 288 atoms and an area of 107 Å², with sides of 10.6 and 10.7 Å. It repeats the electrode and the oxide with no vacuum, so it's a shorted capacitor with two interfaces, whose outer planes of metal are 21.5 Å apart. The electrode is 5 atomic planes of rock-salt TiN(001). It's strained by +2.5% and −3.0% in the plane, to fit the oxide, which has r²SCAN's lattice. The oxide has its exact formula, with no further oxygen for the electrode. From interface 1 to 2, its planes of 8 cations have 12, 12, 16, 16, 16, 16, 13 and 11 O atoms before, between and after them. The electrode has drawn O outwards, so that the oxide's outer layers are rebuilt and have O vacancies of their own. The learned potential PET-MAD annealed its faces from 2200 K, with springs that kept the electrode whole and the layers from mixing. r²SCAN took the lowest of 3 such stacks, tried 14 local disturbances on it (none of the last round lowered it by over 0.06 eV), and relaxed its atoms and period. It is one model, and a real interface has many structures. ", "method": "Plane-wave PAW DFT, with waves that fade out about a cutoff of 510 eV and end at 561, a shifted 2×2×1 k-mesh and 0.2 eV of Gaussian smearing, extrapolated to none. The meta-GGA r²SCAN and the screened hybrid HSE06 each relaxed all the atoms, and the meta-GGA LAK is a single point on r²SCAN's structures. Each functional's last run had a search for lower electronic states, and a free spin unless a note says otherwise. A hybrid gives the oxide the widest gap of these, and is the least suited to the metal. The learned potential PET-MAD relaxed 11 starts at this site. r²SCAN relaxed 3 of the resulting forms and the unrelaxed site, and then the lowest with its ions moved as for a higher and a lower charge. HSE06 began from r²SCAN's lowest, from any near rival of another charge, from the unrelaxed site, and with those moves if a level lay near the Fermi level. Before r²SCAN's lowest form was chosen, another learned potential relaxed 64 distortions of the best so far, which gave no new form to try. The lattice is the clean stack's. Every formation energy includes r²SCAN's step to a 4×4×1 mesh, which is +0.00 eV. The oxide's band edges are its bulk's in the same functional, lined up by the potential at its inner atoms. The cell is neutral, so any charge on the defect comes from the electrodes, whose Fermi level sets it. Every value is for this cell's 9.4 × 10¹³ defects per cm², with no correction to a lone defect. Inside the oxide that density favours smaller charges, lowers a positive defect's levels and raises a negative one's. No value has vibrations or temperature.", "known_errors": "Against 10 measured barriers for electrons, in stacks with stoichiometric interfaces, HSE06 was 1.34 eV off on average (42% of their size), mostly too low. That failed our check, as it did no better between like cases than predicting no change. Against 8 measured barriers for electrons, in stacks with oxidised interfaces, HSE06 was 0.80 eV off on average (25% of their size), mostly too low. That failed our check, as it did no better between like cases than predicting no change. A defect's shift of the barrier had the measured sign in 9 of 9 cases in HSE06, as a median over sites, though 7 of those medians were under 0.1 eV. No formation energy or size of a shift was checked. Where this model's barriers differ from a real gate's, a defect inside the oxide can take another charge there, and its energy differs by about its charge times that. In r²SCAN, doubling the cell's area (at one k-point) lowered the formation energies of charged defects inside the oxide by 0.07 to 0.21 eV in HfO₂ (four cases, averaging 3.5% of their mean size) and by 0.4 to 0.5 eV in SiO₂ (three, 23%). It moved two in amorphous Al₂O₃ by −0.1 and +0.7 eV, the second of which had rebuilt the small cell's glass, and two at an interface by up to 0.06 eV. A harder search, from other random starts, agreed within 0.02 eV in 22 of 23 sampled cases, and lowered one O vacancy in a glass by 1.4 eV (23%). Both used only PET-MAD. Further starts from another learned potential lowered 5 of 50 cases by over 0.1 eV, by a median of 0.4 eV (19%) and up to 4.8, and the method says whether this case had those. No search annealed, so a lower form can still be missed, above all in a glass.", "notes": ["The clean oxide has filled states of its own in its gap, 0.6 eV under the Fermi level in r²SCAN."], "conventions": "A formation energy exchanges atoms with O₂ molecules. Edges and peaks count from the Fermi level, and the near atoms' places from the defect, with z rising through the oxide from interface 1 to 2. The barrier runs from the Fermi level to the oxide's conduction edge, and HSE06's is for its own relaxed stack. The bands' shift fades towards a far electrode because the two are shorted. A peak is one in the density of Kohn–Sham states on the oxide's atoms near the defect, between −5 and +2.8 eV, and isn't a charge transition level. An orbital of both spins that lay wholly on those atoms would count as two states. The defect's charge state counts from the clean site, and is inferred from the count of electrons, the spin and the electrode's gain of Bader electrons, where those agree. Other charge states are given if they were found within 0.7 eV in r²SCAN, or 0.35 in HSE06. The electrode's gain is a tenth to four fifths of the charge, since the oxide's polarisation offsets part of it, and its outer layer can take part. The energy of moving this site's O atom elsewhere is the vacancy's formation energy plus that of the O in its new place, in a separate cell with r²SCAN's structure, so the two don't interact. A negative scavenging energy means that the electrode's interior would take it. An O that is added at the interface often takes another's site and pushes that one along it or into the oxide, so its energy depends on this model's structure.", "the_site_in_the_clean_stack_in_r²SCAN": [{"atom": "O240", "bonds_angstrom": ["Hf 2.12", "Hf 2.12", "Hf 2.25", "Hf 2.28"], "bader_charge": -1.38}], "formation_energy_eV": {"HSE06": 6.39, "LAK": 6.62, "r²SCAN": 6.68}, "inferred_charge_state": {"HSE06": "0", "LAK": "0", "r²SCAN": "0"}, "scavenging_energies_eV": {"on an inner site of the electrode's N, which is pushed towards the interface or into it": {"HSE06": 6.76, "LAK": 6.88, "r²SCAN": 6.77}, "in a vacancy of N that the electrode already has": {"HSE06": 2.38, "LAK": 2.18, "r²SCAN": 2.12}}, "agreement_of_the_functionals": {"formation_energy": "the same sign in all, with a spread of 0.29 eV, or 4% of its mean size"}, "relaxed_structure": {"HSE06": {"bonds_angstrom": {"Hf250": {"O233": 2.09, "O258": 2.1, "O261": 2.11, "O243": 2.14, "O246": 2.15, "O266": 2.19}, "Hf228": {"O212": 2.03, "O236": 2.04, "O224": 2.14, "O213": 2.18, "O218": 2.21, "O243": 2.21}, "Hf256": {"O271": 2.02, "O266": 2.02, "O244": 2.09, "O262": 2.11, "O248": 2.12}, "Hf230": {"O246": 2.04, "O222": 2.05, "O218": 2.11, "O244": 2.12, "O234": 2.16, "O214": 2.26}}, "distances_across_the_vacancy_angstrom": {"Hf250–Hf228": {"now": 3.29, "clean": 3.35}, "Hf250–Hf256": {"now": 3.4, "clean": 3.38}, "Hf256–Hf230": {"now": 3.43, "clean": 3.41}, "Hf250–Hf230": {"now": 3.39, "clean": 3.43}, "Hf228–Hf230": {"now": 3.55, "clean": 3.57}, "Hf228–Hf256": {"now": 4.11, "clean": 4.1}}, "largest_move_of_a_host_atom_angstrom": {"within 5 Å": 0.09, "beyond": 0.04}, "near_atoms_angstrom": {"Hf250": [1.25, -1.28, 1.07], "Hf228": [1.28, 0.82, -1.46], "Hf230": [-1.4, -1.47, -1.03], "Hf256": [-1.45, 0.72, 1.61], "O218": [-0.13, -0.56, -2.45], "O246": [-0.48, -2.42, 0.53], "O244": [-2.58, -0.09, 0.05], "O266": [-0.13, -0.47, 2.57], "O243": [2.67, -0.06, 0.02], "O248": [-1.13, 2.5, 0.49], "O236": [1.33, 2.53, -0.35], "O233": [2.15, -2.52, -0.35], "O212": [0.37, 1.85, -2.96], "O261": [2.42, -0.34, 2.56], "O223": [-2.27, 1.85, -2.09], "O213": [2.51, -0.59, -2.6], "O214": [-2.79, -0.59, -2.57], "O262": [-2.9, -0.51, 2.52], "O258": [1.22, -2.81, 2.49], "O234": [-3.1, -2.57, -0.29], "O222": [-1.39, -3.21, -2.11], "O224": [3.05, 1.83, -2.14], "O271": [-2.46, 2.04, 2.74]}}, "r²SCAN": {"bonds_angstrom": {"Hf250": {"O233": 2.09, "O258": 2.1, "O261": 2.11, "O243": 2.14, "O246": 2.15, "O266": 2.19}, "Hf228": {"O212": 2.03, "O236": 2.04, "O224": 2.15, "O213": 2.19, "O243": 2.2, "O218": 2.21}, "Hf256": {"O271": 2.02, "O266": 2.03, "O244": 2.09, "O262": 2.12, "O248": 2.12}, "Hf230": {"O246": 2.04, "O222": 2.05, "O218": 2.1, "O244": 2.12, "O234": 2.17, "O214": 2.25}}, "distances_across_the_vacancy_angstrom": {"Hf250–Hf228": {"now": 3.28, "clean": 3.34}, "Hf250–Hf256": {"now": 3.4, "clean": 3.38}, "Hf256–Hf230": {"now": 3.42, "clean": 3.4}, "Hf250–Hf230": {"now": 3.38, "clean": 3.42}, "Hf228–Hf230": {"now": 3.55, "clean": 3.57}, "Hf228–Hf256": {"now": 4.1, "clean": 4.09}}, "largest_move_of_a_host_atom_angstrom": {"within 5 Å": 0.09, "beyond": 0.04}}}, "electrons": {"HSE06": {"oxide_edges_nearest_the_defect_in_the_clean_stack_eV": {"valence": -4.62}, "those_edges_as_the_layer_of_defects_shifts_them_eV": {"valence": -4.64, "conduction": 1.04}, "peaks_that_it_adds_in_that_gap": [{"eV": -1.67, "state": "filled", "states_on_the_near_atoms": 1.8, "mostly_on": ["Hf250", "Hf228", "Hf230", "Hf256"]}], "bader_electrons_gained_by_the_electrode": 0.0, "bader_charges": {"Hf250": 2.02, "Hf228": 2.49, "Hf256": 2.63, "Hf230": 2.59}, "their_changes_from_the_clean_stack": {"Hf250": -0.71, "Hf228": -0.28, "Hf256": -0.13, "Hf230": -0.18}, "spin_on_the_near_atoms_muB": 0.0, "shift_of_the_oxide's_bands_eV_by_distance_from_that_interface": {"4 Å": -0.02, "8 Å": -0.02, "11 Å": -0.02, "14 Å": -0.01, "17 Å": -0.01}}, "LAK": {"oxide_edges_nearest_the_defect_in_the_clean_stack_eV": {"valence": -3.93}, "those_edges_as_the_layer_of_defects_shifts_them_eV": {"valence": -3.94, "conduction": 0.86}, "peaks_that_it_adds_in_that_gap": [{"eV": -1.45, "state": "filled", "states_on_the_near_atoms": 1.8, "mostly_on": ["Hf250", "Hf228", "Hf230", "Hf256"]}, {"eV": 0.8, "state": "empty", "states_on_the_near_atoms": 1.3, "mostly_on": ["Hf228", "Hf250", "Hf230", "Hf256"]}], "bader_electrons_gained_by_the_electrode": -0.01, "bader_charges": {"Hf250": 1.98, "Hf228": 2.49, "Hf256": 2.63, "Hf230": 2.61}, "their_changes_from_the_clean_stack": {"Hf250": -0.75, "Hf228": -0.28, "Hf256": -0.12, "Hf230": -0.17}, "spin_on_the_near_atoms_muB": 0.0, "shift_of_the_oxide's_bands_eV_by_distance_from_that_interface": {"4 Å": -0.01, "8 Å": -0.01, "11 Å": -0.01, "14 Å": -0.01, "17 Å": -0.01}}, "r²SCAN": {"oxide_edges_nearest_the_defect_in_the_clean_stack_eV": {"valence": -3.8}, "those_edges_as_the_layer_of_defects_shifts_them_eV": {"valence": -3.81, "conduction": 0.78}, "peaks_that_it_adds_in_that_gap": [{"eV": -1.28, "state": "filled", "states_on_the_near_atoms": 1.8, "mostly_on": ["Hf250", "Hf228", "Hf230", "Hf256"]}, {"eV": 0.75, "state": "empty", "states_on_the_near_atoms": 1.2, "mostly_on": ["Hf250", "Hf228", "Hf230"]}], "bader_electrons_gained_by_the_electrode": -0.01, "bader_charges": {"Hf250": 2.01, "Hf228": 2.43, "Hf256": 2.58, "Hf230": 2.54}, "their_changes_from_the_clean_stack": {"Hf250": -0.67, "Hf228": -0.29, "Hf256": -0.14, "Hf230": -0.19}, "spin_on_the_near_atoms_muB": 0.0, "shift_of_the_oxide's_bands_eV_by_distance_from_that_interface": {"4 Å": -0.01, "8 Å": -0.01, "11 Å": -0.01, "14 Å": -0.01, "17 Å": 0.0}}}, "run_times": ["search of the defect's forms with the learned potential PET-MAD, 5 runs (287 to 289 atoms): 107 to 526 s each on 16 vCPUs (AMD EPYC).", "relaxation with r²SCAN, 15 runs (287 to 289 atoms): 193 to 706 s each on 16 vCPUs (AMD EPYC).", "single point with r²SCAN, 12 runs (287 to 289 atoms): 289 to 2,576 s each on 32 vCPUs (AMD EPYC, AMD EPYC 9755, Intel Xeon).", "relaxation with r²SCAN, 6 runs (287 atoms): 844 to 2,692 s each on 32 vCPUs (AMD EPYC 9755, Intel Xeon).", "relaxations with a learned potential, and not DFT, 5 runs (287 to 289 atoms): 9 to 16 s each on one shared H100.", "single point with HSE06, 6 runs (287 to 289 atoms): 215 to 314 s each on one H200.", "relaxation with HSE06 (288 atoms): 38 s on one H200.", "relaxation with HSE06, 4 runs (287 atoms): 1,460 to 3,880 s each on 60 vCPUs (AMD EPYC, Intel Xeon).", "single point with HSE06 (287 atoms): 222 s on one H100.", "single point with LAK, 6 runs (287 to 289 atoms): 785 to 1,717 s each on 32 vCPUs (AMD EPYC, AMD EPYC 9755, Intel Xeon).", "survey of an interstitial's places with the learned potential PET-MAD, 2 runs (289 atoms): 107 to 185 s each on 16 vCPUs (AMD EPYC).", "single point with PBEsol, 5 runs (287 to 289 atoms): 450 to 1,137 s each on 32 vCPUs (AMD EPYC)."]}